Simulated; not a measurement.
{"material": "amorphous As₃₅Ge₂₃Ag₅Se₃₇", "nominal_atomic_percent": {"Ag": 5.0, "As": 35.0, "Ge": 23.0, "Se": 37.0}, "how_its_cells_were_made": "The learned potential PET-MAD-S 1.6 cooled 6 melts of about 100 atoms (starting temperature 1000 to 1100 K) at 7.9 to 8.9 K/ps, under 1 GPa and with its pressure corrected to DFT's, to 45% of their starting temperature, and then to 300 K in a few ps. VASP, in r²SCAN+rVV10 without spin, then relaxed each glass's atoms and volume at 0 K. The melts were cooled under a load, which was chosen to bring six trial glasses near their measured densities. So fast a quench leaves more disorder than a real glass has, and the composition may really crystallise or unmix.", "cell": "Number 3 of 6. One cell's values scatter about the glass's.", "atoms_in_the_cell": {"Ag": 5, "As": 35, "Ge": 23, "Se": 37}, "structure": {"method": "A learned potential's quench, last relaxed in r²SCAN+rVV10 by our DFT code.", "cubic_cell_side_angstrom": 13.786, "positions_angstrom": {"Ag": [[12.05, 6.72, 13.63], [6.74, 8.03, 9.47], [7.57, 11.68, 6.15], [3.8, 8.26, 1.21], [13.19, 5.71, 11.2]], "As": [[3.95, 12.17, 12.92], [12.96, 9.39, 0.88], [9.35, 1.65, 6.55], [9.41, 8.96, 1.95], [6.56, 0.01, 0.01], [12.61, 0.07, 3.01], [6.96, 7.21, 13.51], [9.67, 5.69, 3.44], [11.05, 1.8, 3.86], [2.57, 13.01, 7.08], [4.33, 2.0, 11.31], [2.17, 5.89, 0.68], [8.22, 8.35, 11.64], [1.97, 12.74, 2.08], [8.94, 13.75, 0.51], [10.68, 10.16, 0.21], [13.38, 1.22, 8.3], [7.72, 10.59, 12.6], [7.17, 9.35, 0.95], [10.83, 12.14, 3.36], [2.6, 3.99, 2.39], [3.82, 11.24, 1.36], [13.16, 8.44, 3.23], [8.89, 13.72, 3.02], [1.34, 11.81, 12.19], [10.58, 8.43, 12.21], [13.47, 3.6, 7.63], [2.3, 0.06, 9.4], [13.46, 8.65, 11.35], [1.17, 4.3, 9.71], [10.94, 10.2, 6.82], [6.62, 1.42, 4.7], [13.46, 10.49, 4.65], [0.35, 0.01, 6.24], [1.95, 9.43, 11.89]], "Ge": [[3.86, 6.35, 4.84], [2.79, 2.5, 9.45], [2.84, 9.45, 9.54], [6.34, 3.99, 9.07], [1.58, 10.88, 7.86], [10.96, 0.91, 8.26], [0.23, 11.72, 0.65], [11.69, 7.88, 8.24], [5.34, 10.37, 12.06], [5.43, 9.49, 3.85], [7.44, 1.58, 8.18], [9.09, 2.46, 0.43], [2.63, 5.47, 8.12], [5.89, 7.23, 6.01], [9.88, 12.8, 9.4], [11.21, 4.11, 8.52], [11.12, 7.48, 4.48], [3.81, 3.12, 0.44], [13.05, 3.01, 5.1], [11.31, 3.93, 2.66], [5.62, 12.82, 2.09], [6.18, 2.41, 0.46], [12.96, 11.13, 10.98]], "Se": [[5.18, 10.33, 9.67], [4.62, 13.72, 10.11], [7.84, 0.0, 10.04], [11.23, 3.46, 0.29], [10.95, 12.36, 11.47], [5.59, 9.57, 6.39], [7.65, 3.22, 2.2], [6.12, 0.11, 6.67], [9.79, 4.0, 6.59], [3.79, 5.04, 12.85], [9.75, 6.66, 1.21], [6.91, 7.46, 3.85], [13.2, 11.61, 8.67], [9.12, 10.75, 8.36], [4.24, 3.55, 7.71], [9.43, 8.87, 5.51], [7.62, 3.24, 12.49], [10.4, 12.45, 5.7], [1.84, 11.44, 4.09], [1.36, 1.75, 4.95], [0.23, 7.78, 9.16], [12.29, 6.49, 6.31], [3.92, 7.32, 8.89], [10.89, 6.05, 9.81], [10.5, 2.47, 10.05], [4.84, 8.05, 12.68], [1.83, 5.71, 5.89], [7.41, 11.73, 3.27], [7.18, 6.09, 7.71], [0.98, 9.25, 6.25], [3.16, 8.28, 3.66], [2.57, 1.52, 12.96], [0.14, 4.94, 13.6], [4.7, 4.8, 3.23], [13.42, 4.7, 3.37], [4.68, 0.74, 3.51], [12.53, 13.66, 0.58]]}}, "density": {"method": "The volume that VASP's r²SCAN+rVV10 gave after the learned potential's quench.", "known_error": "It was about 4% under the measured density in 32 chalcogenide glasses and films.", "g_per_cm3": 4.91}, "thermal_conductivity": {"method": "Calculated by the harmonic theory of Allen and Feldman, in r²SCAN+rVV10 without spin, by our plane-wave PAW DFT code. That relaxed the cell's atoms again at its volume, to 0.003 eV/Å, and found its force constants by perturbation theory, at 420 eV and Γ. They were interpolated to 4×4×4 wavevectors. The long-ranged forces of the Born charges are left out in this cell, where the filled and empty levels at that k-point, which may be a defect's, lie within 0.5 eV, and the levels there are smeared by 0.05 eV. A mode's diffusivity sums its couplings to the others by the heat flux, and we gave that sum's delta function a Gaussian's standard deviation of 0.42 meV, which is four spacings of the lower half of the modes. The modes have Bose–Einstein statistics, and the structure is frozen at every temperature. Anharmonicity, the long free paths of sound waves, any electrons' heat and a film's interfaces are left out.", "known_error": "It usually reads low, and it failed its check on changes. For about 35 chalcogenide glasses and films at room temperature, it gave a median of about 0.75 of the measured value, and 0.6 to 1.15 for eight in ten. Most bulk selenides read about 0.7, as did Ge₂Sb₂Te₅, the best-measured film, while one laboratory's films and two Te-rich glasses mostly read high. It followed the changes among bulk Ge–Ga–Se glasses, but among like tellurides it did worse than assuming none. Other temperatures are unchecked, and many such glasses soften or crystallise below 600 K.", "at_300_k_w_per_m_k": 0.18, "along_x_y_and_z_at_300_k_w_per_m_k": [0.183, 0.182, 0.175], "by_temperature_w_per_m_k": {"100 K": 0.16, "150 K": 0.171, "200 K": 0.176, "250 K": 0.179, "300 K": 0.18, "400 K": 0.181, "500 K": 0.182, "600 K": 0.182}}, "run_times": ["r²SCAN+rVV10 relaxation, perturbation theory and Allen–Feldman sums in our DFT code (100 atoms): 3,213 s on 16 vCPUs (AMD EPYC)."]}